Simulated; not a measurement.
{"formula": "Sc5NS4", "space_group": "I4/m", "property": "optical response and colour of a metal", "method": {"name": "r²SCAN", "program": "dft", "known_error": "In our tests on 21 metals, its reflectance near 633 nm missed the measured one by 4 percentage points in the median, but by 19 to 28 in copper, TiN and AuAl₂, and in an earlier test by 38 in VN."}, "notes": ["The spectrum is that of independent particles, without local fields or spin–orbit coupling. The free electrons' damping isn't calculated, but taken as 0.1 eV. The transitions between bands are smeared by 0.1 eV, and their lifetimes, which would smooth peaks and dips, are left out.", "A reflectance is a flat surface's at normal incidence, and the colour is that of its mirror reflection in daylight. They and ε are means over polarisations. The film is free-standing and has that mean ε, and the sunlight is AM1.5G. The sphere is far smaller than the wavelength, and a value for a range is a mean over photon energy. The dip is the lowest clear local minimum from 390 to 750 nm, and its place is only rough.", "The lowest plasmon is taken as the first energy at which ε₁ rises through zero with an ε₂ under 2, or under 5 if that zero is sharp. The strongest peak of energy loss can lie far higher. Over 8 eV ε₁ often grazes zero, so the plasmon can be many eV wide, and another zero could have counted. Its energy hasn't been tested against measurement."], "structure": {"cell": {"a": 8.046, "c": 5.105}, "sites": [["Sc", "2a", 0, 0, 0], ["Sc", "8h", 0.238, 0.4103, 0], ["N", "2b", 0, 0, 0.5], ["S", "8h", 0.094, 0.6967, 0]], "relaxed_in": "r²SCAN", "starting_structure": "a calculated one from the Alexandria database"}, "values": {"unscreened_plasma_energy_of_free_electrons_eV": 4.3, "least_unscreened_plasma_energy_over_polarisations_eV": 3.79, "polarisation_of_plasmon_and_onset": "along c", "lowest_plasmon_eV": 11.97, "interband_onset_eV": null, "reflectance_percent": {"450 nm": 12, "550 nm": 33, "633 nm": 51, "650 nm": 55}, "permittivity_at_633_nm": {"ε1": -3.0, "ε2": 3.6}, "dip_in_reflectance": {"wavelength_nm": 420, "reflectance_percent": 9}, "interband_ε2": {"0.5 eV": 42, "0.75 eV": 24, "1 eV": 14, "1.25 eV": 9.8, "1.5 eV": 5.7, "2 eV": 3.3, "3 eV": 1.6, "5 eV": 6.7}, "plasmonic_quality_−ε1/ε2_at_633_nm": 0.82, "colour_CIELAB": {"L*": 65, "a*": 8, "b*": 39, "C*": 40}, "sunlight_absorbed_by_an_opaque_piece_percent": 44, "daylight_through_a_10_nm_film_percent": 71, "width_of_hyperbolic_range_eV": 0.0, "absorption_of_a_small_sphere_in_water_um2_per_um3": {"400 to 700 nm": 36, "700 to 1350 nm": 11}, "mean_interband_ε2_from_800_to_2500_nm": 17}, "ground_state": {"method": "r²SCAN", "program": "dft", "energy_above_hull_meV_per_atom": 80, "magnetic_order": "none"}, "notes_on_the_results": {"notes": ["The free electrons' plasma energy is 4.30 eV (3.8 across c and 5.2 along c). The plasmon is given for light polarised along c, where the crystal conducts best. That polarisation's ε₁ first rises through zero at 2.44 eV, but with an ε₂ of 2.1 that is too damped to count as a plasmon. With such a loss a zero counts only if its width is under a fifth of its energy, and this one's width is 0.62 eV. The lowest zero that is sharp, or has little loss, is the plasmon at 11.97 eV.", "Up to 8 eV, the mean ε₂ of the transitions between bands has a local peak of 7.9 at 6.0 eV. For light polarised along c, the ε₂ of the transitions between bands is already over 1 at 0.3 eV, the lowest energy that is looked at, so no onset is given. But it falls under 1 higher up. Counting only energies below 5 eV, it stays there longest from 3.23 eV, and that stretch ends at 3.43 eV. A clear window, in which it stays under 1 just above the plasmon, is looked for only where the plasmon lies under 5 eV.", "Between 0.5 and 5 eV, a small sphere of it in water absorbs with its most prominent peak at 1.92 eV, where its cross-section for each volume is 58 μm² per μm³ and ε is −2.9 + 2.5i for the polarisation that absorbs most. The sphere's plasmon needs ε₁ near −3.5 and a small ε₂.", "From 7.45 eV to 8 eV, the highest that is looked at, ε₁ is negative for one polarisation and positive for another. But to count as hyperbolic it has to be larger in size than ε₂ in both, and no such range is 0.05 eV wide. Within that stretch it comes nearest at 7.92 eV, where ε is −0.35 + 6.1i across c and 0.54 + 6.1i along c."]}, "run_times": {"this_property": ["r²SCAN single point with independent-particle optics (10 atoms, 360 k-points, 119 bands, k·p interpolation between the k-points): 64 s on 4 vCPUs (AMD EPYC)."]}}